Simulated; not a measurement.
{"formula": "MgTaRuIr", "space_group": "F-43m", "property": "band gap under pressure", "method": {"name": "r²SCAN, from cells of slightly less and more volume with the shape and atoms relaxed, at 0 K", "program": "dft", "known_error": "In our tests of r²SCAN on nine mostly stiff crystals without moments, the gap's dE/d ln V was on average 1.0 eV from the measured one and its dE/dP 7 meV per GPa, though a soft crystal's error per GPa can be many times that."}, "notes": ["The remaining notes are on the crystal's structure and ground state.", "The ground state's two gaps alone don't show whether spin–orbit coupling has inverted the bands.", "In an intermetallic compound, boride, carbide or silicide of a transition metal, the gap in r²SCAN can be too wide as well as too narrow."], "caution": "Some of these results are doubtful; see the notes after them.", "values": {"gap_slope_with_pressure_meV_per_GPa": null, "gap_slope_with_log_volume_eV": null, "least_direct_gap_slope_with_log_volume_eV": 3.02, "hydrostatic_bulk_modulus_GPa": 233}, "structure": {"cell": {"a": 6.234}, "sites": [["Mg", "4a", 0, 0, 0], ["Ta", "4b", 0.5, 0.5, 0.5], ["Ru", "4c", 0.25, 0.25, 0.25], ["Ir", "4d", 0.75, 0.75, 0.75]], "relaxed_in": "r²SCAN", "starting_structure": "a calculated one from the Open Quantum Materials Database"}, "ground_state": {"method": "r²SCAN", "program": "dft", "energy_above_hull_meV_per_atom": 0, "band_gap_eV": 0.08, "band_gap_with_spin_orbit_eV": 0.1, "magnetic_order": "none"}, "notes_on_the_results": {"notes": ["With 1% less and more volume (steps of 0.01 in ln V), and the shape and atoms relaxed, the pressure changes by +2.38 and −2.28 GPa, which is a bulk modulus of 233 GPa.", "The r²SCAN gap changes by −31 meV when squeezed and by +11 meV when stretched. Those make no single slope, as the bottom of the conduction bands moves to another k-point when stretched. The squeezed side alone gives a dE/d ln V of 3.10 eV and the stretched side 1.10, and neither counts as a result.", "The least direct gap changes by −31 meV when squeezed and by +29 meV when stretched, so its dE/d ln V is 3.02 eV and its dE/dP is −13.0 meV per GPa.", "Spin–orbit coupling may invert the bands, and these values, which leave it out, could then be far off."]}, "run_times": {"this_property": ["r²SCAN relaxation in a fixed cell, 3 runs (4 atoms, 9×9×9 k-mesh, 1 step): 7 s each on 4 vCPUs (AMD EPYC), summing to 21 s.", "r²SCAN single point with band energies, 3 runs (4 atoms, 7×7×7 k-mesh, bands at 73 k-points): 7 to 9 s each on 4 vCPUs (AMD EPYC), summing to 24 s.", "Together these used 3.0 vCPU-minutes."]}}